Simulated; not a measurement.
{"formula": "LaIrAs2", "space_group": "Cmcm", "property": "electric field gradients and quadrupole couplings", "method": {"name": "r²SCAN", "program": "dft", "known_error": "These runs use's own PAW data, which differ from the ground state's."}, "notes": ["The gradients are for atoms at rest. Vzz is the tensor's principal value of largest size. A coupling is the size of eQVzz/h, for the isotope's tabulated quadrupole moment Q (Stone, IAEA, INDC(NDS)-0833, 2021). A site's number counts its element's sites in the structure's order.", "Spin–orbit coupling is left out, which can move the gradients at and beside Ir. In our tests it moved some heavy elements' by next to nothing, and Bi's in Bi₂Se₃ by over half."], "caution": "Some of these results are doubtful; see the notes after them.", "values": {"sites": {"La": {"Vzz_1e21_V_per_m2": 3.19, "asymmetry": 0.31, "isotope": "139La", "quadrupole_coupling_size_MHz": 15.9, "highest_NQR_line_MHz": 3.37}, "Ir": {"Vzz_1e21_V_per_m2": -11.4, "asymmetry": 0.71, "Vzz_axis": "along b (towards a neighbouring As)", "isotope": "191Ir", "quadrupole_coupling_size_MHz": 225, "highest_NQR_line_MHz": 121}, "As1": {"Vzz_1e21_V_per_m2": 21.6, "asymmetry": 0.24, "isotope": "75As", "quadrupole_coupling_size_MHz": 162, "highest_NQR_line_MHz": 82.0}, "As2": {"Vzz_1e21_V_per_m2": -5.69, "asymmetry": 0.59, "isotope": "75As", "quadrupole_coupling_size_MHz": 42.8, "highest_NQR_line_MHz": 22.6}}}, "structure": {"cell": {"a": 4.421, "b": 16.457, "c": 4.61}, "sites": [["La", "4c", 0, 0.1086, 0.25], ["Ir", "4c", 0, 0.3138, 0.25], ["As", "4c", 0, 0.4632, 0.25], ["As", "4c", 0, 0.7472, 0.25]], "relaxed_in": "r²SCAN", "starting_structure": "a calculated one from the Alexandria database"}, "ground_state": {"method": "r²SCAN", "program": "dft", "energy_above_hull_meV_per_atom": 80, "magnetic_order": "none"}, "notes_on_the_results": {"notes": ["By Löwdin's projections in the DFT code, Ir's d orbitals hold 8.07 electrons, and dxy + dx²−y² − (dxz + dyz)/2 − dz² is −0.14, with z along the axis of Vzz. These counts move charge from anions to cations, so they compare only between sites with like neighbours, and to about 0.03 electron. A positive imbalance makes Vzz more positive, but uneven p orbitals, which aren't counted, often outweigh it.", "The gradient at Ir is less sure than the known error says.", "At La, As1 and As2, a coarser mesh of k-points may change the gradient by up to a quarter, or by 0.04 × 10²¹ V/m² where it is small."]}, "run_times": {"this_property": ["r²SCAN single point with electric field gradients (8 atoms, 2,250 k-points): 2.8 min on 4 vCPUs (Intel Xeon).", "r²SCAN single point with electric field gradients on a coarser k-mesh as a check (8 atoms, 1,188 k-points): 48 s on 4 vCPUs (Intel Xeon).", "r²SCAN single point (8 atoms, 540 k-points): 38 s on 4 vCPUs (AMD EPYC).", "Together these used 17 vCPU-minutes."]}}